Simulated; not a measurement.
{"formula": "RbBiOsO6", "space_group": "P312", "property": "effective masses", "method": {"name": "r²SCAN without spin–orbit coupling or phonons, as the bare bands' conductivity masses, averaged over each edge's carriers at 300 K", "program": "The DFT code and BoltzTraP2 26.3.1", "known_error": "We have no test on the edges of a gap that may lie between d levels, whose masses depend strongly on the functional."}, "notes": ["A carrier's mass is the harmonic mean over directions.", "The distance to the next band is the least at one k-point, among the states within 0.1 eV of the edge.", "Spin–orbit coupling on its heavy atoms can change the masses markedly.", "Values are capped at 50 mₑ. A heavier mass is only rough, and the interpolation's noise can make it far too light.", "Coordinates of k are in the reciprocal axes of the conventional cell.", "The remaining notes are on the crystal's structure and ground state.", "With spin–orbit coupling a gap in r²SCAN is usually too narrow, so it needn't be nearer the real one than the gap without."], "values": {"electron_mass_mₑ": 2.9, "electron_masses_by_direction_mₑ": {"in the ab plane": 2.0, "along c": 24}, "electron_density_of_states_mass_mₑ": 10, "effective_density_of_conduction_states_at_300_K_per_cm3": 8.5e+20, "conduction_bottom_at": "near k = (0.17, 0.15, 0.04)", "distance_to_the_next_conduction_band_eV": 0.0, "hole_mass_mₑ": 1.3, "hole_masses_by_direction_mₑ": {"in the ab plane": 0.85, "along c": "over 50"}, "hole_density_of_states_mass_mₑ": 4.0, "effective_density_of_valence_states_at_300_K_per_cm3": 2e+20, "valence_top_at": "near k = (0.34, 0.31, 0.16)", "distance_to_the_next_valence_band_eV": 1.05}, "structure": {"cell": {"a": 5.603, "c": 6.072}, "sites": [["Rb", "1a", 0, 0, 0], ["Bi", "1d", "1/3", "2/3", 0.5], ["Os", "1f", "2/3", "1/3", 0.5], ["O", "6l", 0.4063, 0.0509, 0.6777]], "relaxed_in": "r²SCAN", "starting_structure": "a calculated one from the Alexandria database"}, "ground_state": {"method": "r²SCAN", "program": "dft", "energy_above_hull_meV_per_atom": 82, "magnetic_order": "none"}, "notes_on_the_results": {"notes": ["Holes, whose edge lies at a point near k = (0.34, 0.31, 0.16): 0.85 mₑ in the ab plane and 130 along c, with a harmonic mean of 1.28. Their density-of-states mass, with all bands and valleys, is 3.98 mₑ. At the edge's own wavevector, the next band lies 1.19 eV lower. Among the states within 0.1 eV of the edge, that vertical distance falls to about 1.05 eV.", "The remaining notes are on the crystal's structure and ground state.", "At its size, the gap in r²SCAN is typically 20 to 40% too narrow, by our tests, and can be under half the real one."]}, "run_times": {"this_property": ["r²SCAN single point with band energies, 2 runs (9 atoms, 150 k-points): 13 s (bands at 2 k-points) and 34 s (bands at 55 k-points) on 4 vCPUs (Intel Xeon).", "r²SCAN single point with band energies, 4 runs (9 atoms, 150 k-points): from 16 s (bands at 270 k-points) to 28 s (bands at 320 k-points) on 16 vCPUs (Intel Xeon), summing to 78 s.", "BoltzTraP2, band interpolation and Boltzmann transport (9 atoms, 3 bands, 528 irreducible k-points): 7 s on 4 vCPUs (AMD EPYC).", "Together these used 24 vCPU-minutes."]}}